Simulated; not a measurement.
{"formula": "Ga2AlAsTe3", "space_group": "Cm", "property": "surface energy and band edges", "of": {"face": "(0 0 1)", "terminations": ["Te, with Ga at 1.48 Å beneath it as cut", "Te, with Al at 0.65 Å beneath it as cut"]}, "method": {"name": "r²SCAN+rVV10 on a slab", "program": "dft"}, "notes": ["The cut breaks 3.6 Al–Te (2.70 Å) bonds per nm², for the two new faces together.", "The slab's two sides differ, so its energy and stress are their means, and any pair of numbers is in the order of the terminations.", "The slab is bare and stoichiometric. A learned potential (PET-OMat) chose its cut.", "The values leave out spin–orbit coupling."], "caution": "Some of these results are doubtful; see the notes after them.", "structure": {"cell": {"a": 13.682, "b": 4.105, "c": 7.17, "beta": 99.07}, "sites": [["Ga", "2a", 0, 0, 0], ["Ga", "2a", 0.2523, 0, 0.7583], ["Al", "2a", 0.4989, 0, 0.5317], ["As", "2a", 0.0681, 0, 0.7024], ["Te", "2a", 0.311, 0, 0.4396], ["Te", "2a", 0.5772, 0, 0.2088], ["Te", "2a", 0.8075, 0, 0.9878]], "relaxed_in": "r²SCAN+rVV10", "starting_structure": "a calculated one, made by putting other elements into a structure from the Materials Project or the Crystallography Open Database and relaxing it with the learned potential PET-OMat", "slab": {"atoms": 21, "thickness_A": 21.2, "surface_cell": {"a": 4.1, "b": 7.14, "gamma": 106.7}}}, "values": {"mean_surface_energy_J_per_m2": null, "ionisation_energy_eV": null, "electron_affinity_eV": null}, "ground_state": {"method": "r²SCAN+rVV10", "program": "dft", "energy_above_hull_meV_per_atom": 23, "magnetic_order": "none"}, "notes_on_the_results": {"notes": ["As cut, the slab seems to have an electric field inside, from a polar cut or from charge that passes between its sides, and it wasn't relaxed. Another termination of this face needn't have one. Such a field tilts a slab's levels, and makes its energy depend on its thickness. So its figures are unreliable, and none is given as a value.", "The remaining notes are on the crystal's structure and ground state.", "In r²SCAN+rVV10, a gap as narrow as this crystal's is often half the real one, or less."], "on_the_method": {"known_error": "None applies, since it gives no value."}}, "run_times": {"this_property": ["The learned potential PET-OMat, first guess at the structure, which DFT may not use (7 atoms): 12 s on 4 vCPUs (Intel Xeon).", "The learned potential PET-OMat, screening and relaxations of candidate slabs, 3 runs (at most 128 atoms): from 40 s (1 face) to 4.6 min (15 faces) on 16 vCPUs (AMD EPYC), summing to 6.0 min.", "r²SCAN+rVV10 relaxation in a fixed cell, 6 runs (cell with vacuum): from 21 s (14 atoms, 24 k-points, 6 steps) to 95 s (35 atoms, 8 k-points, 6 steps) on 16 vCPUs (AMD EPYC), summing to 5.4 min.", "r²SCAN+rVV10 single point, 16 runs: from 13 s (21 atoms, 28 k-points, cell with vacuum) to 3.2 min (42 atoms, 56 k-points, cell with vacuum) on 16 vCPUs, summing to 12 min.", "r²SCAN+rVV10 single point, 3 runs: from 25 s (14 atoms, 15 k-points, cell with vacuum) to 26 s (7 atoms, 140 k-points) on 4 vCPUs (AMD EPYC), summing to 77 s.", "r²SCAN+rVV10 single point, 3 runs: from 23 s (7 atoms, 204 k-points) to 2.6 min (28 atoms, 16 k-points, cell with vacuum) on 4 vCPUs, summing to 3.7 min.", "r²SCAN+rVV10 single point, 2 runs (7 atoms, 1,120 k-points): 39 to 54 s each on 16 vCPUs.", "r²SCAN+rVV10 single point with band energies, 2 runs (cell with vacuum): 70 s (42 atoms, 16 k-points, bands at 20 k-points) and 1.9 min (56 atoms, 12 k-points, bands at 17 k-points) on 16 vCPUs (AMD EPYC).", "r²SCAN+rVV10 single point with band energies, 2 runs (7 atoms, bands at 1 k-point): 15 s (80 k-points) and 15 s (96 k-points) on 4 vCPUs (AMD EPYC).", "HSE06 single point with band energies (7 atoms, 80 k-points, bands at 3 k-points): 26 s on 16 vCPUs (AMD EPYC).", "HSE06 single point, 3 runs (cell with vacuum): from 32 s (14 atoms, 15 k-points) to 2.6 min (35 atoms, 6 k-points) on 16 vCPUs (AMD EPYC), summing to 4.6 min.", "r²SCAN+rVV10 relaxation in a fixed cell (28 atoms, 12 k-points, cell with vacuum, 5 steps): 5 s on one H100 GPU.", "Together these used 9.3 vCPU-hours and 5 s of an H100.", "These runs were for 5 cuts of its faces together."]}}